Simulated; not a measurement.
{"material": "amorphous Ge₂₇Te₃₈Se₃₅", "nominal_atomic_percent": {"Ge": 27.0, "Se": 35.0, "Te": 38.0}, "how_its_cells_were_made": "A learned potential (a NEP) cooled 6 melts of about 100 atoms (starting temperature 1200 K) at 0.7 K/ps, under 0.3 GPa, and another, PET-MAD, annealed them. VASP, in r²SCAN+rVV10 without spin, then relaxed each glass's atoms and volume at 0 K. The melts were cooled under a load, which was chosen to bring six trial glasses near their measured densities. So fast a quench leaves more disorder than a real glass has, and the composition may really crystallise or unmix.", "cell": "Number 4 of 6. One cell's values scatter about the glass's.", "atoms_in_the_cell": {"Ge": 27, "Se": 35, "Te": 38}, "structure": {"method": "A learned potential's quench, last relaxed in r²SCAN+rVV10 by our DFT code.", "cubic_cell_side_angstrom": 14.805, "positions_angstrom": {"Ge": [[3.96, 12.81, 9.89], [4.97, 10.01, 2.88], [4.11, 5.05, 13.35], [10.31, 3.22, 9.06], [9.16, 5.15, 4.67], [6.96, 12.23, 7.92], [2.3, 9.25, 4.16], [3.65, 2.6, 8.2], [6.73, 6.83, 3.64], [2.36, 12.85, 2.2], [0.68, 4.91, 8.68], [9.0, 12.04, 4.84], [3.75, 6.46, 1.71], [10.37, 13.71, 1.79], [10.11, 10.75, 7.4], [11.99, 5.04, 6.99], [0.8, 12.95, 7.82], [14.18, 5.77, 12.0], [4.84, 5.61, 9.58], [1.75, 8.42, 10.92], [5.12, 9.38, 10.14], [10.85, 6.08, 10.85], [9.86, 14.5, 7.27], [7.89, 1.85, 0.03], [11.72, 10.42, 0.81], [9.5, 2.03, 3.29], [6.13, 1.85, 11.25]], "Se": [[12.86, 7.33, 10.8], [13.96, 6.24, 7.35], [5.36, 6.65, 0.05], [1.97, 14.08, 9.58], [7.77, 13.85, 5.87], [5.79, 14.15, 9.11], [1.21, 7.45, 5.11], [11.46, 5.67, 4.77], [8.43, 5.63, 2.47], [1.38, 3.02, 7.45], [3.96, 8.4, 11.93], [4.39, 9.74, 5.16], [7.42, 1.45, 2.32], [5.21, 4.24, 7.56], [14.73, 3.88, 10.67], [13.1, 4.85, 13.9], [9.27, 7.43, 11.98], [11.25, 11.99, 5.65], [7.01, 8.92, 2.47], [9.78, 10.52, 14.2], [3.73, 10.76, 8.73], [8.78, 2.91, 5.38], [1.19, 6.96, 12.83], [10.93, 3.74, 11.3], [3.0, 8.92, 1.83], [13.75, 14.32, 7.31], [4.58, 5.97, 3.87], [10.99, 9.06, 2.67], [7.65, 6.57, 5.83], [12.43, 12.54, 1.67], [8.32, 10.04, 5.91], [12.16, 2.77, 7.58], [11.12, 9.08, 8.59], [9.34, 12.54, 8.88], [10.87, 0.16, 3.77]], "Te": [[14.42, 10.68, 8.33], [7.86, 13.45, 13.08], [13.8, 9.29, 14.52], [13.29, 1.63, 13.34], [14.52, 6.99, 2.95], [10.39, 9.78, 11.79], [2.07, 0.65, 2.65], [8.56, 1.39, 9.05], [4.97, 12.5, 2.16], [2.12, 14.46, 13.22], [0.94, 12.57, 0.0], [2.54, 13.0, 5.81], [13.11, 0.36, 10.91], [14.66, 10.82, 11.03], [5.66, 0.86, 13.84], [6.17, 7.71, 8.53], [12.4, 6.97, 0.51], [14.36, 3.15, 4.58], [4.76, 12.29, 12.35], [6.9, 10.87, 11.25], [13.42, 2.54, 2.07], [3.48, 2.31, 10.78], [9.84, 5.82, 8.39], [2.46, 6.8, 8.72], [0.8, 11.46, 4.03], [4.51, 0.62, 6.57], [4.17, 2.96, 0.36], [8.49, 11.99, 2.27], [4.21, 1.71, 4.02], [1.71, 5.01, 1.36], [0.13, 0.47, 5.1], [6.53, 4.56, 12.01], [12.52, 12.6, 11.69], [10.89, 3.56, 1.67], [12.97, 9.06, 4.24], [1.23, 2.14, 14.01], [9.9, 0.1, 14.17], [8.44, 4.22, 14.03]]}}, "density": {"method": "The volume that VASP's r²SCAN+rVV10 gave after the learned potential's quench.", "known_error": "It was about 4% under the measured density in 32 chalcogenide glasses and films.", "g_per_cm3": 4.9}, "thermal_conductivity": {"method": "Calculated by the harmonic theory of Allen and Feldman, in r²SCAN+rVV10 without spin, by our plane-wave PAW DFT code. That relaxed the cell's atoms again at its volume, to 0.003 eV/Å, and found its force constants by perturbation theory, at 300 eV and Γ. They were interpolated to 4×4×4 wavevectors, with the long-ranged forces of the Born charges. A mode's diffusivity sums its couplings to the others by the heat flux, and we gave that sum's delta function a Gaussian's standard deviation of 0.33 meV, which is four spacings of the lower half of the modes. The modes have Bose–Einstein statistics, and the structure is frozen at every temperature. Anharmonicity, the long free paths of sound waves, any electrons' heat and a film's interfaces are left out.", "known_error": "It usually reads low, and it failed its check on changes. For about 35 chalcogenide glasses and films at room temperature, it gave a median of about 0.75 of the measured value, and 0.6 to 1.15 for eight in ten. Most bulk selenides read about 0.7, as did Ge₂Sb₂Te₅, the best-measured film, while one laboratory's films and two Te-rich glasses mostly read high. It followed the changes among bulk Ge–Ga–Se glasses, but among like tellurides it did worse than assuming none. Other temperatures are unchecked, and many such glasses soften or crystallise below 600 K.", "at_300_k_w_per_m_k": 0.138, "along_x_y_and_z_at_300_k_w_per_m_k": [0.133, 0.153, 0.127], "by_temperature_w_per_m_k": {"100 K": 0.128, "150 K": 0.134, "200 K": 0.136, "250 K": 0.137, "300 K": 0.138, "400 K": 0.138, "500 K": 0.139, "600 K": 0.139}}, "dielectric_response": {"method": "Perturbation theory in r²SCAN+rVV10 by our DFT code, on one shifted k-point, with the ions' part from the harmonic modes at Γ. One soft mode can dominate that part in a cell.", "known_error": "These weren't checked against measurements, and defect levels in a quenched cell's gap can inflate them. In 99 chalcogenide cells the electronic constant was a median 6% above that of a method in VASP, and the static one 9%. In this cell, the program warned that the k-points may be too few for this response.", "electronic_dielectric_constant": 11.6, "static_dielectric_constant": 19.2, "mean_born_charges_e": {"Ge": 2.42, "Se": -1.53, "Te": -0.31}}, "run_times": ["r²SCAN+rVV10 relaxation, perturbation theory with a field and Allen–Feldman sums in our DFT code (100 atoms): 1,288 s on 16 vCPUs (AMD EPYC)."]}